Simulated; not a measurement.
{"formula": "Ba3Ge2N2", "space_group": "P2_1/m", "property": "Seebeck coefficient against doping and temperature", "of": {"carriers": "holes"}, "method": {"name": "Boltzmann equation at a constant relaxation time, on r²SCAN's bands with spin–orbit coupling and without rVV10", "program": "The DFT code and BoltzTraP2 26.3.1", "known_error": "In our tests on six undoped semimetals at 300 K, it had the wrong sign in four, and missed the measured coefficients by 9 to 177 μV/K. In later tests with the DFT code on ScAs and WSi₂, whose bands overlap by over 1 eV, it had the right signs, and missed their small coefficients by up to 7 μV/K. Our only test on a doped crystal whose bands overlap by over 0.1 eV in r²SCAN was Cu₃SbSe₄, which is really a semiconductor, and there it missed measured coefficients by up to 340 μV/K. Our checks add no k-points between the lines that a note describes, so a value can occasionally be off by several times what they show, above all where many bands cross near an edge, as in a supercell."}, "notes": ["Each mass is that of one parabolic band with as many holes and the same conductivity or Seebeck coefficient. Those are of the holes alone, and count the undoped crystal's own among them. The Seebeck mass is null where no such band was found.", "While one sign of carrier conducts, the coefficient depends on how the relaxation time changes with energy, and not on its length. The second set of values has scattering in proportion to the density of states, which in doped crystals missed measurements by more, nearly always falling short, and sometimes had the wrong sign. Among undoped semimetals it had the measured sign in CoSi, NbP, NbAs, TaAs and ScAs, but on r²SCAN's bands not in Fe₂VAl.", "Doping only moves the Fermi level in the static crystal's bands, which is crude at 10²¹ per cm³. Phonon drag and polarons are left out, and whether the crystal can be so doped or so heated isn't calculated."], "caution": "Some of these results are doubtful; see the notes after them.", "values": {"net_doping_per_cm3": [1e+18, 1e+19, 1e+20, 1e+21], "seebeck_coefficient_microvolt_per_K": {"300 K": [-6, -6, -6, -11], "600 K": [-13, -13, -14, -24], "900 K": [-21, -21, -22, -35]}, "seebeck_coefficient_with_scattering_by_density_of_states_microvolt_per_K": {"300 K": [-11, -11, -12, -23], "600 K": [-25, -25, -26, -43], "900 K": [-37, -37, -38, -54]}, "seebeck_coefficient_by_axis_microvolt_per_K": {"best conducting": {"300 K": [-6, -6, -6, -12], "600 K": [-14, -14, -14, -25], "900 K": [-22, -22, -23, -36]}, "second": {"300 K": [-3, -3, -3, -4], "600 K": [-6, -6, -7, -11], "900 K": [-12, -12, -13, -21]}, "third": {"300 K": [-3, -3, -3, -1], "600 K": [-6, -6, -6, -7], "900 K": [-11, -11, -11, -15]}}, "conductivity_over_relaxation_time_1e18_per_ohm_m_s": {"300 K": [79, 79, 78, 69], "600 K": [79, 79, 78, 68], "900 K": [78, 78, 77, 67]}, "conductivity_over_relaxation_time_by_axis_1e18_per_ohm_m_s": {"best conducting": {"300 K": [230, 230, 220, 200], "600 K": [230, 220, 220, 190], "900 K": [220, 220, 220, 190]}, "second": {"300 K": [8.2, 8.2, 8.2, 7.7], "600 K": [8.2, 8.2, 8.1, 7.7], "900 K": [8.1, 8.1, 8.0, 7.5]}, "third": {"300 K": [2.9, 2.9, 2.9, 2.9], "600 K": [3.0, 3.0, 2.9, 2.8], "900 K": [3.0, 3.0, 3.0, 2.8]}}, "undoped_seebeck_coefficient_microvolt_per_K": {"300 K": -6, "600 K": -13, "900 K": -21}, "undoped_seebeck_coefficient_with_scattering_by_density_of_states_microvolt_per_K": {"300 K": -11, "600 K": -25, "900 K": -37}, "undoped_seebeck_coefficient_by_axis_microvolt_per_K": {"best conducting": {"300 K": -6, "600 K": -14, "900 K": -22}, "second": {"300 K": -3, "600 K": -6, "900 K": -12}, "third": {"300 K": -3, "600 K": -6, "900 K": -11}}, "undoped_conductivity_over_relaxation_time_1e18_per_ohm_m_s": {"300 K": 79, "600 K": 79, "900 K": 78}, "undoped_conductivity_over_relaxation_time_by_axis_1e18_per_ohm_m_s": {"best conducting": {"300 K": 230, "600 K": 230, "900 K": 220}, "second": {"300 K": 8.2, "600 K": 8.2, "900 K": 8.1}, "third": {"300 K": 2.9, "600 K": 3.0, "900 K": 3.0}}, "undoped_carriers_of_each_sign_per_cm3": {"300 K": 3.3e+21, "600 K": 3.3e+21, "900 K": 3.3e+21}, "fermi_level_below_the_valence_band_top_eV": {"300 K": [0.93, 0.93, 0.94, 1.05], "600 K": [0.92, 0.92, 0.94, 1.04], "900 K": [0.92, 0.92, 0.93, 1.03]}, "conductivity_mass_in_electron_masses": {"300 K": [3.3, 3.3, 3.4, 4.2], "600 K": [3.4, 3.4, 3.4, 4.2], "900 K": [3.4, 3.4, 3.5, 4.2]}, "seebeck_mass_in_electron_masses": {"300 K": [null, null, null, null], "600 K": [null, null, null, null], "900 K": [null, null, null, null]}, "overlap_of_these_bands_eV": 1.33}, "structure": {"cell": {"a": 9.627, "b": 4.016, "c": 10.111, "beta": 113.66}, "sites": [["Ba", "2e", 0.0284, 0.25, 0.1738], ["Ba", "2e", 0.6158, 0.25, 0.8572], ["Ba", "2e", 0.8129, 0.25, 0.4415], ["Ge", "2e", 0.2469, 0.25, 0.8467], ["Ge", "2e", 0.4222, 0.25, 0.4452], ["N", "2e", 0.0702, 0.25, 0.6756], ["N", "2e", 0.181, 0.25, -0.0017]], "relaxed_in": "r²SCAN+rVV10", "starting_structure": "a measured one from the Crystallography Open Database"}, "ground_state": {"method": "r²SCAN+rVV10", "program": "dft", "energy_above_hull_meV_per_atom": 0, "magnetic_order": "none"}, "notes_on_the_results": {"notes": ["The undoped crystal's own electrons and holes change the coefficient by 10 μV/K or more up to 10²¹ per cm³ at 300 K, up to 10²¹ at 600 K and up to 10²¹ at 900 K, and the second set's often at heavier doping and lower temperature too. Those values, of which some even have their sign reversed, hang on the overlap, and on giving electrons and holes the same relaxation time. r²SCAN can close a real gap. HSE06 gives these bands no gap.", "The bands have an overlap of 1.33 eV, against an overlap of 1.33 eV without spin–orbit coupling. A narrow gap or an overlap can change much with the method, and these results with it.", "Within 0.3 eV of their top, the valence bands have maxima at the zone-boundary point k = (0.5, 0, 0) (one valley). Here k is in the reciprocal axes of the conventional cell. Valleys with a barrier of under 15 meV between them count as one. Where two bands cross, the interpolation can make the crossing look like a valley.", "The sums count the calculated bands' states within 1.2 eV of the band edges, with BoltzTraP2's limit on the Fermi function's argument (fd._FD_XMAX) set to 60. For the second set, our script finds the mean squared velocity at each energy in bins of 0.005 meV, on up to eight randomly shifted k-meshes.", "BoltzTraP2 interpolated the bands from 1,262 k-points that symmetry leaves distinct, and misses further points in and around the overlap by about 1 meV. The crystal's lattice planes lie up to 9.3 Å apart, so each k-point near a band edge was put on a line of 12 across the zone, at right angles to those planes. As a check, the sums were repeated with lines of half as many, and with a Fourier series that is smoother from one line to the next, and on a coarser mesh of the interpolated bands, each time with other random shifts. That changes the given tables of Seebeck coefficients and conductivities by 4% or less, with a coefficient's size taken as at least 86 μV/K and at most 500.", "If the real crystal has a gap, even HSE06 may leave it too narrow or closed, since the structure was relaxed without one, which can move the bonds that set it.", "The undoped values hang on the overlap, and the coefficient above all on the assumption that electrons and holes have the same relaxation time.", "The values without an axis are for grains of all orientations side by side. In so low a symmetry the axes are the conductivity's principal ones, which are found anew at each doping and temperature. It can conduct under 5% as well along the second and along the third as it does at best, so the coefficient there is of little use, and a few carriers of the other sign can set it.", "No doping that was calculated gives the coefficient the carriers' own sign, so they have no power factor."]}, "run_times": {"this_property": ["r²SCAN single point (14 atoms, 32 k-points): 11 s on 4 vCPUs (AMD EPYC).", "r²SCAN single point (14 atoms, 240 k-points): 18 s on 16 vCPUs (AMD EPYC).", "r²SCAN single point with band energies (14 atoms, 120 k-points, bands at 201 k-points): 28 s on 16 vCPUs (AMD EPYC).", "r²SCAN+SOC single point with band energies, 7 runs (14 atoms, 144 k-points): from 59 s (bands at 39 k-points) to 11 min (bands at 242 k-points) on 16 vCPUs, summing to 24 min.", "BoltzTraP2, band interpolation and Boltzmann transport, 4 runs (14 atoms, 13 bands): from 14 s to 35 s (both of those: 1,262 irreducible k-points) on 4 vCPUs (AMD EPYC), summing to 84 s.", "BoltzTraP2, band interpolation and search for valleys (14 atoms, 13 bands, 540 irreducible k-points): 5 s on 4 vCPUs (AMD EPYC).", "Together these used 6.7 vCPU-hours."]}}